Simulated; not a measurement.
{"formula": "CaAu4Cd2", "space_group": "I4/mmm", "property": "electron–phonon coupling and superconductivity", "method": {"name": "Harmonic phonons and their coupling to the electrons by linear response in r²SCAN, without spin–orbit coupling, and then the isotropic Eliashberg equations, with an assumed μ* of 0.13, the conventional value (arXiv:cond-mat/9604124), which we take at the phonons' root mean square energy", "program": "dft", "known_error": "In our tests on 39 superconductors it gave 0.3 to 5.5 times the measured transition temperature, and typically 1.3 times, on 20 its λ was typically 1.5 times the value inferred from experiment, and a few metals that hardly superconduct, or don't, got transitions of up to 12 K."}, "notes": ["The mesh of phonons stands for a supercell 11 Å wide. The electrons' smearing of 0.4 eV, with which the phonons were calculated, can hide a weak charge-density wave. For the sums over the Fermi surface, the phonons and their coupling were interpolated onto a much denser mesh.", "Spin–orbit coupling is left out, which may matter with Au.", "A transition temperature of zero means that none was found down to 0.1 K."], "values": {"electron_phonon_coupling_lambda": 0.35, "lambda_by_the_element_that_moves": {"Ca": 0.04, "Au": 0.24, "Cd": 0.08}, "three_lowest_branches_share_of_lambda_percent": 30, "most_strongly_coupled_share_of_the_zone_that_gives_half_of_lambda_percent": 45, "superconducting_temperature_K": 0.0, "superconducting_temperature_at_other_mu_star_K": {"0.10": 0.14, "0.16": 0}, "superconducting_temperature_anisotropic_K": 0.0, "sommerfeld_coefficient_with_phonon_enhancement_mJ_per_K2_per_mol_of_formula_units": 6.5, "states_of_both_spins_at_fermi_level_per_eV_per_atom": 0.29, "plasma_energy_eV": 5.6, "root_mean_square_fermi_speed_1e6_m_per_s": 0.92, "coupling_weighted_logarithmic_mean_phonon_energy_meV": 7.8, "coupling_weighted_root_mean_square_phonon_energy_meV": 10, "lambda_times_mean_square_phonon_energy_meV2": 35, "phonon_energy_below_which_half_of_lambda_lies_meV": 7.1, "highest_phonon_energy_meV": 25}, "structure": {"cell": {"a": 7.153, "c": 5.556}, "sites": [["Ca", "2a", 0, 0, 0], ["Au", "8h", 0.3032, 0.3032, 0], ["Cd", "4d", 0, 0.5, 0.25]], "relaxed_in": "r²SCAN", "starting_structure": "a calculated one from the Materials Project"}, "ground_state": {"method": "r²SCAN", "program": "dft", "energy_above_hull_meV_per_atom": 0, "magnetic_order": "none"}, "notes_on_the_results": {"notes": ["With an eighth of the points on the mesh for the Fermi surface, λ comes out within 1%. The full mesh's density of states is within 3% of the converged one. The phonons' own mesh wasn't refined."]}, "run_times": {"this_property": ["r²SCAN single point, 2 runs (7 atoms): 4 s (4×4×4 k-mesh) and 44 s (9×9×9 k-mesh) on 4 vCPUs (AMD EPYC).", "r²SCAN relaxation (7 atoms, 256 k-points, 4 steps): 14 s on 4 vCPUs (Intel Xeon 6975P-C).", "r²SCAN DFPT electron–phonon coupling with its ground state, Boltzmann resistivity and Eliashberg equations (7 atoms, 6×6×6 k-mesh, 2×2×2 q-mesh, 16×16×16 fine k- and q-mesh): 10 min on 60 vCPUs (Intel Xeon).", "Together these used 10 vCPU-hours."]}}